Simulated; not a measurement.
{"series": "β-Hydride elimination from X in HfCpX3, in the gas", "what_changes": "the ligand X", "about": "These values are gathered from the members' own records, and the series may have further members that aren't given here. A pair of members is compared in the methods that have both. The methods disagree on it if two put it in opposite orders, each by more than any stated margin, and it's otherwise too close to tell if one is within that margin. Signs are counted likewise. A percentage is null where the mean size is within the margin. Agreement between methods doesn't show that they're right.", "quantities": [{"quantity": "the reaction's enthalpy at 298 K, in kJ/mol", "methods_and_checks": ["Single points, in Gaussian bases, on PBE0-D3(BJ) structures, with shared vibrational and spin–orbit terms. CCSD(T) is in a triple-zeta basis, with MP2's correction to quadruple zeta. A member may never have been made. The check that follows covers only the members that are marked as within it. On 16 measured enthalpies of reductive elimination (of H2, CH4, SiH4 or a halogen, mostly from groups 13 and 14), ωB97M-V is off by a mean of 11 kJ/mol (3.7%), and passes the marks that were set beforehand."], "members": [{"member": "HfCpEt3 (X = Et)", "ωB97M-V": 116.0, "PBE0-D3(BJ)": 126.3, "r²SCAN-D4": 117.6, "ωB97M(2)": 112.7, "CCSD(T)": 111.1}, {"member": "HfCp(NMe2)3 (X = NMe2, dimethylamido)", "ωB97M-V": 178.1, "PBE0-D3(BJ)": 188.3, "r²SCAN-D4": 184.4, "ωB97M(2)": 182.2, "CCSD(T)": 181.6}, {"member": "HfCp(OiPr)3 (X = OiPr, isopropoxo)", "ωB97M-V": 197.9, "PBE0-D3(BJ)": 201.5, "r²SCAN-D4": 202.4, "ωB97M(2)": 201.6}], "agreement": {"margin": 4.0, "all methods": {"on_each_member's_sign": {"agree": 3, "disagree": 0}, "on_each_pair's_order": {"agree": 3, "disagree": 0}}, "PBE0-D3(BJ) against ωB97M-V": {"on_each_member's_sign": {"agree": 3, "disagree": 0}, "on_each_pair's_order": {"agree": 3, "disagree": 0}, "mean_difference": 8.03, "mean_absolute_difference_as_percent_of_the_mean_size": 4.9, "mean_absolute_difference_in_changes_between_members_as_percent_of_their_mean_size": 8.2}, "r²SCAN-D4 against ωB97M-V": {"on_each_member's_sign": {"agree": 3, "disagree": 0}, "on_each_pair's_order": {"agree": 3, "disagree": 0}, "mean_difference": 4.13, "mean_absolute_difference_as_percent_of_the_mean_size": 2.5, "mean_absolute_difference_in_changes_between_members_as_percent_of_their_mean_size": 5.7}, "ωB97M(2) against ωB97M-V": {"on_each_member's_sign": {"agree": 3, "disagree": 0}, "on_each_pair's_order": {"agree": 3, "disagree": 0}, "mean_difference": 1.5, "mean_absolute_difference_as_percent_of_the_mean_size": 2.3, "mean_absolute_difference_in_changes_between_members_as_percent_of_their_mean_size": 9.0}, "CCSD(T) against ωB97M-V": {"on_each_member's_sign": {"agree": 2, "disagree": 0}, "on_each_pair's_order": {"agree": 1, "disagree": 0}, "mean_difference": -0.7, "mean_absolute_difference_as_percent_of_the_mean_size": 2.9, "mean_absolute_difference_in_changes_between_members_as_percent_of_their_mean_size": 13.5}}}, {"quantity": "the saddle point's enthalpy over the separate reactants at 298 K, in kJ/mol", "methods_and_checks": ["Single points, in Gaussian bases, on PBE0-D3(BJ) structures, with shared vibrational and spin–orbit terms. CCSD(T) is in a triple-zeta basis, with MP2's correction to quadruple zeta. A member may never have been made. The check that follows covers only the members that are marked as within it. A check on 9 measured activation energies (of β-hydride elimination from alkyls of B, Al and Ga, and of the decay of SiH4, Si2H6 and GeH4) missed its marks, as only 5 gave a saddle in PBE0. With ωB97M-V added for such saddles, 9 of the same cases give one, and ωB97M-V is off by a mean of 10 kJ/mol (6.3%), and most on Si2H6, whose saddle lies under its products. Its changes between like molecules are 83% off, and too few are clear for a verdict."], "members": [{"member": "HfCpEt3 (X = Et)", "note": "PBE0-D3(BJ) gave no saddle here that could be followed down to both sides, so for this barrier the structures and vibrations of the saddle and the reactants are ωB97M-V's. In enthalpy the saddle lies below the separate products, so parting those takes more than this barrier.", "ωB97M-V": 109.6, "PBE0-D3(BJ)": 115.3, "r²SCAN-D4": 105.4, "ωB97M(2)": 105.9, "CCSD(T)": 108.2}, {"member": "HfCp(NMe2)3 (X = NMe2, dimethylamido)", "ωB97M-V": 184.9, "PBE0-D3(BJ)": 196.6, "r²SCAN-D4": 189.6, "ωB97M(2)": 186.8, "CCSD(T)": 188.1}, {"member": "HfCp(OiPr)3 (X = OiPr, isopropoxo)", "note": "In enthalpy the saddle lies below the separate products, so parting those takes more than this barrier.", "ωB97M-V": 189.8, "PBE0-D3(BJ)": 199.3, "r²SCAN-D4": 194.2, "ωB97M(2)": 195.2}], "agreement": {"margin": 4.0, "all methods": {"on_each_member's_sign": {"agree": 3, "disagree": 0}, "on_each_pair's_order": {"agree": 2, "disagree": 0, "too_close_to_tell": 1}}, "PBE0-D3(BJ) against ωB97M-V": {"on_each_member's_sign": {"agree": 3, "disagree": 0}, "on_each_pair's_order": {"agree": 2, "disagree": 0, "too_close_to_tell": 1}, "mean_difference": 8.97, "mean_absolute_difference_as_percent_of_the_mean_size": 5.6, "mean_absolute_difference_in_changes_between_members_as_percent_of_their_mean_size": 7.5}, "r²SCAN-D4 against ωB97M-V": {"on_each_member's_sign": {"agree": 3, "disagree": 0}, "on_each_pair's_order": {"agree": 3, "disagree": 0}, "mean_difference": 1.63, "mean_absolute_difference_as_percent_of_the_mean_size": 2.7, "mean_absolute_difference_in_changes_between_members_as_percent_of_their_mean_size": 11.1}, "ωB97M(2) against ωB97M-V": {"on_each_member's_sign": {"agree": 3, "disagree": 0}, "on_each_pair's_order": {"agree": 3, "disagree": 0}, "mean_difference": 1.2, "mean_absolute_difference_as_percent_of_the_mean_size": 2.3, "mean_absolute_difference_in_changes_between_members_as_percent_of_their_mean_size": 11.3}, "CCSD(T) against ωB97M-V": {"on_each_member's_sign": {"agree": 2, "disagree": 0}, "on_each_pair's_order": {"agree": 1, "disagree": 0}, "mean_difference": 0.9, "mean_absolute_difference_as_percent_of_the_mean_size": 1.6, "mean_absolute_difference_in_changes_between_members_as_percent_of_their_mean_size": 6.1}}}]}